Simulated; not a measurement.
{"formula": "Sm2YIn3Te6", "space_group": "C2/m", "property": "band gap", "method": {"name": "HSE06, without phonons or spin–orbit coupling", "program": "our DFT code", "known_error": "In our tests on six semiconductors with 4f electrons in the core, HSE06's gap was narrower than the measured one, mostly an edge of absorption, by 0.35 eV on average and by up to 0.6."}, "notes": ["Spin–orbit coupling, which is left out, may narrow or close this gap.", "In our tests on 257 tellurides, it took 0.2 eV off the gap in the median, and up to 0.6.", "HSE06's band edges were sought on its k-mesh, at points where the ground state's bands lie at or near their edges, and where its own levels pointed to a narrower gap. So a place that symmetry doesn't fix is usually taken from those bands, and is only rough.", "Real 4f levels can lie within the gap, and absorb light below it.", "Coordinates of k are in the reciprocal axes of the conventional cell.", "The remaining notes are on the crystal's structure and ground state.", "Sm is calculated as trivalent, with its 4f electrons held in the core, so their moment and levels are left out. Its PAW file is pslibrary's, regenerated with an added f projector that was set by agreement with VASP.", "Sm's empty 4f level may really lie below the conduction band, and narrow the gap.", "The ground state's values with spin–orbit coupling are our DFT code's without it, plus the changes that VASP finds in r²SCAN, since our DFT code can't add it with our PAW files that hold 4f electrons in the core."], "caution": "The crystal's structure or ground state is in some doubt; see the notes after the results.", "structure": {"cell": {"a": 7.645, "b": 13.238, "c": 8.416, "beta": 107.61}, "sites": [["Sm", "4g", 0, 0.3335, 0], ["Y", "2a", 0, 0, 0], ["In", "2d", 0, 0.5, 0.5], ["In", "4h", 0, 0.1678, 0.5], ["Te", "4i", 0.254, 0, 0.774], ["Te", "8j", 0.2393, 0.1646, 0.2244]], "relaxed_in": "r²SCAN+rVV10", "starting_structure": "a calculated one from the Alexandria database"}, "values": {"band_gap_eV": 0.15, "gap_type": "indirect", "valence_top_at": "zone-boundary point k = (0, 0, 0.5)", "conduction_bottom_at": "zone-boundary point k = (0.5, 0.5, −0.5)", "least_direct_gap_eV": 1.04, "least_direct_gap_at": "near k = (0, 0.1, 0.5)", "band_gap_with_spin_orbit_eV": null}, "ground_state": {"method": "r²SCAN+rVV10", "program": "our DFT code", "energy_above_hull_meV_per_atom": 27, "band_gap_eV": 0.0, "band_gap_with_spin_orbit_eV": 0.0, "magnetic_order_without_4f_moments": "none"}, "notes_on_the_results": {"notes": ["The gap with spin–orbit coupling isn't calculated, since our PAW files with 4f electrons in the core are only scalar-relativistic. The change that VASP finds in the ground state's gap can't stand in for it, since that gap is closed or may be inverted.", "The remaining notes are on the crystal's structure and ground state.", "The ground state's bands, in r²SCAN+rVV10, touch or overlap only slightly, and that functional can close a real gap."]}, "run_times": {"this_property": ["Our DFT code, HSE06 single point with band energies (12 atoms, 36 k-points, bands at 7 k-points): 3.1 min on 16 vCPUs (AMD EPYC)."]}}